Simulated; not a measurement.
{"formula": "Al2CrS4", "space_group": "Imma", "property": "orbital make-up of the electronic states", "method": {"name": "r²SCAN, with Löwdin's projections of the states", "program": "our DFT code", "known_error": "In our tests on 61 crystals, our DFT code and VASP agreed within 0.05 eV on a centre and 1 point on a share nine times in ten, but another choice of orbitals often changes a share by 10 to 60% of itself, and typically moves a centre by 0.1 eV, or by 0.3 for an early metal's d and 0.7 for a metal's p."}, "notes": ["Our DFT code projects the states on free atoms' orbitals, made orthogonal by Löwdin's method, and our own script averages over energy, so counts and shares are approximate.", "A shell's centre is the mean energy of the middle 80% of its filled states, over all its element's atoms, and its marks are the means around their 10% and 90% points. Its count includes its share of the bonds, so a formally empty shell has one too.", "Energies are from the Fermi level, and states are counted down to −17 eV. A shell may have gaps between its marks, so its centre is a mean and needn't be a level. Weight in a distant band can pull a mark far out, and the centre too.", "Densities of states are of both spins, and are converged to about 5%, except beside narrow peaks and in dips. Those at the Fermi level are averaged over about 0.1 eV, so beside a steep edge they take in its tail.", "The rest of the states lies in shells that aren't named, such as most elements' outer s, or in no orbital, as between the atoms. Most metals' empty p shells aren't projected on, so their neighbours' counts and shares take in part of that weight.", "The remaining notes are on the crystal's structure and ground state.", "r²SCAN can give a metal moments that are too large, or that the real one lacks, and can choose the wrong order."], "caution": "The crystal's structure or ground state is in some doubt; see the notes after the results.", "values": {"filled_shells": {"Al 3p": {"electrons_per_atom": 1.6, "centre_eV": null, "lower_mark_eV": null, "upper_mark_eV": -4.1}, "Cr 3d": {"electrons_per_atom": 4.8, "centre_eV": -2.7, "lower_mark_eV": -6.0, "upper_mark_eV": -0.8}, "S 3p": {"electrons_per_atom": 4.8, "centre_eV": -4.92, "lower_mark_eV": -7.5, "upper_mark_eV": -3.1}}, "states_at_the_fermi_level_per_eV_per_atom": 0.069, "mean_states_per_eV_per_atom_in_ranges_from_the_fermi_level": {"−1.5 to 0 eV": 0.095, "−0.3 to 0 eV": 0.24, "0 to 0.3 eV": 0.068, "0 to 1.5 eV": 0.25}, "shares_at_the_fermi_level_percent": {"Cr 3d": 46, "S 3p": 26, "Al 3p": 9, "the rest": 19}, "states_at_the_fermi_level_per_eV_per_atom_of_its_element": {"Al 3p": 0.021, "Cr 3d": 0.23, "S 3p": 0.032}}, "structure": {"cell": {"a": 6.918, "b": 7.109, "c": 10.378}, "sites": [["Al", "4a", 0, 0, 0], ["Al", "4e", 0, 0.25, 0.6388], ["Cr", "4c", 0.25, 0.25, 0.25], ["S", "8h", 0, 0.0123, 0.2343], ["S", "8i", 0.2394, 0.25, -0.0021]], "relaxed_in": "r²SCAN", "starting_structure": "a calculated one from the Materials Project"}, "ground_state": {"method": "r²SCAN", "program": "our DFT code", "energy_above_hull_meV_per_atom": 33, "magnetic_order": "antiferromagnetic"}, "notes_on_the_results": {"notes": ["Part of Al 3p lies far down, among the s bands, which pull its lower mark down to −15.2 eV, and can pull its centre too, which comes out at −8.83 eV, so neither is given as a value.", "Within 1.5 eV of the Fermi level the density of states, per eV and atom and averaged over about 0.1 eV, is highest (0.42) at +1.35 eV. Unaveraged, it is under 0.002, as in a gap or a very light band, from about −1.72 to −0.87 eV.", "The remaining notes are on the crystal's structure and ground state.", "Learned potentials relaxed some other structures of this formula and put them higher, and DFT didn't calculate them, so one may still be lower.", "The ground state's bands, in r²SCAN, touch or overlap only slightly, and that functional can close a real gap."]}, "run_times": {"this_property": ["Our DFT code, r²SCAN single point with density of states (14 atoms, 6×6×6 k-mesh, 13×13×13 k-mesh for the density of states, spin-polarised): 94 s on 16 vCPUs (AMD EPYC)."]}}